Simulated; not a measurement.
{"property": "core-level binding energies and their shifts (XPS)", "surface": "α-cristobalite SiO₂(101) with 4.9 single silanols per nm²", "species": "Mg(iPr-amd)2 (bis(N,N'-diisopropylacetamidinato)magnesium), after a reaction on the surface. It has become C16H36MgN4 (with H2 from the slab, bonded to the surface's O). Within the adsorbate 2 Mg–N bonds opened. Within the slab 2 O–H bonds opened.", "structure_from": "r²SCAN+rVV10 in our DFT code relaxed it, after a search with a learned potential. That search was for the whole adsorbate and met this product on the way, so other products may lie lower, and the barrier to it wasn't calculated. In that functional it lies at -3.60 eV from the clean slab and the free adsorbate.", "series": ["Core levels of the products of the adsorption of compounds of Mg on α-cristobalite SiO₂(101) with 4.9 single silanols per nm², changing the ligands", "Core levels of the products of the adsorption of the compounds M(iPr-amd)2 on α-cristobalite SiO₂(101) with 4.9 single silanols per nm², changing the central atom M"], "slab": "The slab was cut from the bulk crystal, with two sheets of tetrahedra. Its lowest layers are held at the bulk's places, and their cut bonds are capped with H. Its top was annealed with the learned potential PET-MAD-S 1.6, and r²SCAN+rVV10 then chose among several forms. Here its cell has 64 O, 32 Si, 50 H, Mg, 16 C and 4 N in all, on 1.63 nm², which makes 0.61 of the added species per nm².", "definition": "A binding energy is the energy that takes one electron out of that atom's core shell, with the other electrons relaxed and the nuclei held, as in the main line of an X-ray photoelectron spectrum (XPS). It counts from the clean face's vacuum level, with the substrate's own lines held where they are on the clean face, as spectra are aligned in practice. A measured spectrum counts from the sample's Fermi level, and so lies several eV lower, so it's the distances between the lines here, the substrate's included, that compare with one. A shift is this line less the other, so that a positive one is a higher binding energy. Its initial-state part is the change in the depth of the shell's Kohn–Sham level without a hole, and its final-state part is the rest, which is negative where the hole is better screened. Satellites, multiplets and vibrations are left out.", "method": "Plane-wave PAW DFT in VASP 6.6.1, in r²SCAN, HSE06 and PBEsol, all on that one structure, with a cutoff of 450 eV, real-space projectors, Gaussian smearing of 0.05 eV, the Γ point, and the Coulomb kernel cut off across the vacuum. The PAW files are O, Si_GW, H, Mg_GW, C and N_GW. Each energy is the difference of two self-consistent total energies, with and without the hole (ΔSCF). The hole is spherical and has no spin, and the rest of the core is frozen. The runs have no spin. The electron leaves the slab. Our own classical correction turns the thin slab, with a hole in every cell, into a thick solid with one hole. It treats the hole as a charge in a layered dielectric (after Komsa and Pasquarello, Phys. Rev. Lett. 110, 095505, 2013), whose permittivity is the slab's own answer to a field in r²SCAN. With a hole the bands' fillings are held, with few or no empty bands, so VASP's warnings of too few bands and of their order are expected. The energy is minimised until a step gains under 3 meV, or for at most 16 steps (twice, if those still gain over 30), in PBEsol from the ground state's orbitals, and then in each other functional from the last one's. That aims at the state which grows out of the ground state, though where the hole pulls an empty level down, electrons can drift into it. Charges are Bader's, from critic2, and count the hole's own. They're only a rough guide to a shift, since a hole makes its atom's basin swell, and the border between two atoms of one element moves easily. So a species' gain of Bader electrons overstates what the hole draws from the slab, most of all where its atom is bonded to the surface. A bond here is a distance within about 0.4 Å of the sum of two covalent radii.", "scale": "The calculation gives only differences, so each functional is made to match one measured line of each element, which no shift depends on: Mg 2p3/2 at 49.5 eV from the Fermi level in magnesium (as given by the X-Ray Data Booklet), with HSE06 made to match r²SCAN on MgCp2 gas instead; N 1s at 405.52 eV in NH3 gas (as given by Jana and Herbert, 2023); C 1s at 290.84 eV in CH4 gas (as given by Wang and Chong, 2025); O 1s at 539.9 eV in H2O gas (as given by Ozaki et al., 2016); Si 2p3/2 at 107.1 eV in SiH4 gas (our estimate from the 107.3 eV that Ozaki et al., 2016 give for Si 2p, which we take for the doublet's centre). ", "known_errors": "Our lab check was on OH, water and small molecules on oxides, half of them on TiO₂. r²SCAN missed 14 measured shifts between two lines of one element in one sample by 0.30 eV on average, or 11% of their mean size (HSE06 by 0.31 eV and PBEsol by 0.29 eV), and by 1.1 at most, and had the right sign in 14 of the 14 of 0.2 eV or more. It missed 4 distances between lines of unlike elements by 0.34 eV on average, or 0.16% (HSE06 by 0.26 eV and PBEsol by 0.53 eV), and by 0.5 at most. That met our own marks. It had no case like this one, with such a species on this sort of substrate, so these values' errors may be larger. The scale of Mg is set in a metallic crystal, and carries over to other materials less well. On such scales r²SCAN's binding energies of gases were off from measurements by -0.1 to +0.1 eV for Sn, -1.2 to -0.3 eV for Ti, -1.1 to -0.3 eV for Cr, +0.3 to +0.4 eV for Fe and +0.2 to +0.9 eV for Co (at most 0.3%), and no other element was tested. A distance between such a line and another element's has that error too, and shifts between like compounds should be surer. On the molecules by which we chose the PAW files, r²SCAN's shifts differed on average from those of all-electron PySCF, whose whole core relaxes, by 0.29 eV for Mg (12%; 4 molecules; 0.07 eV in the final-state part alone), 0.04 eV for N (1%; 8 molecules; 0.02 eV in the final-state part alone), 0.05 eV for C (1%; 10 molecules; 0.03 eV in the final-state part alone), 0.03 eV for O (2%; 8 molecules; 0.05 eV in the final-state part alone) and 0.18 eV for Si (7%; 6 molecules; 0.11 eV in the final-state part alone). In tests on a few insulators and semiconductors, a line moved by 0.03 eV on average and 0.16 at most with the holes twice as far apart, at the same coverage (21 holes, in PBEsol); by 0.03 eV on average and 0.10 at most with a thicker slab (9 holes, in PBEsol); by 0.01 eV on average and 0.08 at most with a finer k-mesh (15 holes, in PBEsol); by 0.03 eV on average and 0.13 at most with a cutoff of 600 eV and exact projectors (9 holes, in r²SCAN). Between our thin slabs of one compound, the distance of the substrate's own lines from each other varies by up to about 0.4 eV (0.7 in SrTiO₃). No shift of a surface species from a free molecule was checked against measurements, and such a one also has the error of the face's vacuum level. The lines are for this coverage, and include the field of the species in the other cells. In three PBEsol tests outside metals, a quarter of the coverage moved a line by 0.14 to 0.37 eV, or 14 to 27% of the species' change to the vacuum level. A line also depends on its structure: bonds 0.02 Å shorter moved one molecule's Hf 4f by 0.22 eV.", "substrate": {"about": "Its own lines are of a hole on one atom near the clean slab's middle, which is only 4 Å under its outermost atoms, moved by their initial-state shifts to the mean of that element's atoms there.", "binding_energy_eV": {"Si 2p3/2": {"r²SCAN": 108.64, "HSE06": 108.69, "PBEsol": 108.4}, "O 1s": {"r²SCAN": 537.97, "HSE06": 537.95, "PBEsol": 537.94}}, "electronic_permittivity_in_the_slab's_middle_in_r²SCAN": 2.2, "change_of_the_vacuum_level_from_the_clean_face's_in_r²SCAN_eV": -1.57}, "lines": [{"line": "Mg 2p3/2", "atom": "Mg1", "which_is": "Mg in C16H36MgN4, bonded to 2 N, and to 2 O of the surface", "atoms_like_it_with_itself": 1, "bond_lengths_ang": {"N": [2.15, 2.16], "surface O": [1.91, 1.93]}, "height_over_the_clean_face's_outermost_heavy_atom_ang": 0.9, "binding_energy_eV": {"r²SCAN": 55.72, "HSE06": 55.88, "PBEsol": 55.56}, "shifts": [{"from": "free Mg(iPr-amd)2's Mg bonded to 4 N", "eV": {"r²SCAN": 0.88, "HSE06": 0.97, "PBEsol": 0.86}, "initial-state_part_in_r²SCAN_eV": 1.34, "final-state_part_in_r²SCAN_eV": -0.46}], "in_r²SCAN": {"bader_charge_without_and_with_the_hole_e": [1.67, 2.27], "species'_gain_of_bader_electrons_with_the_hole": 0.16, "correction_for_the_hole's_images_already_included_eV": 2.2}}, {"line": "N 1s", "atom": "N2", "which_is": "N in C16H36MgN4, bonded to 2 C and Mg", "atoms_like_it_with_itself": 2, "bond_lengths_ang": {"C": [1.32, 1.47], "Mg": [2.16]}, "height_over_the_clean_face's_outermost_heavy_atom_ang": 2.2, "binding_energy_eV": {"r²SCAN": 404.11, "HSE06": 404.15, "PBEsol": 404.2}, "shifts": [{"from": "free Mg(iPr-amd)2's N bonded to 2 C and Mg", "eV": {"r²SCAN": 1.48, "HSE06": 1.53, "PBEsol": 1.42}, "initial-state_part_in_r²SCAN_eV": 2.04, "final-state_part_in_r²SCAN_eV": -0.56}], "in_r²SCAN": {"bader_charge_without_and_with_the_hole_e": [-1.39, -1.24], "species'_gain_of_bader_electrons_with_the_hole": 0.08, "range_of_the_like_atoms'_initial-state_shifts_from_this_one_eV": [0.0, 0.19], "correction_for_the_hole's_images_already_included_eV": 2.27}}, {"line": "C 1s", "atom": "C3", "which_is": "C in C16H36MgN4, bonded to H, N and 2 C", "atoms_like_it_with_itself": 4, "bond_lengths_ang": {"H": [1.09], "N": [1.48], "C": [1.52, 1.53]}, "height_over_the_clean_face's_outermost_heavy_atom_ang": 2.7, "binding_energy_eV": {"r²SCAN": 291.9, "HSE06": 291.97, "PBEsol": 291.91}, "shifts": [{"from": "free Mg(iPr-amd)2's C bonded to H, N and 2 C", "eV": {"r²SCAN": 1.01, "HSE06": 1.04, "PBEsol": 0.95}, "initial-state_part_in_r²SCAN_eV": 1.58, "final-state_part_in_r²SCAN_eV": -0.57}], "in_r²SCAN": {"bader_charge_without_and_with_the_hole_e": [0.4, -0.74], "species'_gain_of_bader_electrons_with_the_hole": 0.07, "range_of_the_like_atoms'_initial-state_shifts_from_this_one_eV": [-0.09, 0.35], "correction_for_the_hole's_images_already_included_eV": 2.3}}, {"line": "N 1s", "atom": "N4", "which_is": "N in C16H36MgN4, bonded to H and 2 C", "atoms_like_it_with_itself": 2, "bond_lengths_ang": {"H": [1.04], "C": [1.34, 1.46]}, "hydrogen_bonds": ["donated to O, 1.63 Å from the H"], "height_over_the_clean_face's_outermost_heavy_atom_ang": 2.1, "binding_energy_eV": {"r²SCAN": 404.95, "HSE06": 404.98, "PBEsol": 404.98}, "shifts": [{"from": "free Mg(iPr-amd)2's N bonded to 2 C and Mg", "eV": {"r²SCAN": 2.33, "HSE06": 2.37, "PBEsol": 2.2}, "initial-state_part_in_r²SCAN_eV": 2.68, "final-state_part_in_r²SCAN_eV": -0.35}], "in_r²SCAN": {"bader_charge_without_and_with_the_hole_e": [-1.36, -1.26], "species'_gain_of_bader_electrons_with_the_hole": 0.09, "range_of_the_like_atoms'_initial-state_shifts_from_this_one_eV": [0.0, 0.33], "correction_for_the_hole's_images_already_included_eV": 2.27}}, {"line": "C 1s", "atom": "C5", "which_is": "C in C16H36MgN4, bonded to 2 N and C", "atoms_like_it_with_itself": 2, "bond_lengths_ang": {"N": [1.32, 1.34], "C": [1.5]}, "height_over_the_clean_face's_outermost_heavy_atom_ang": 2.5, "binding_energy_eV": {"r²SCAN": 293.07, "HSE06": 293.31, "PBEsol": 292.97}, "shifts": [{"from": "free Mg(iPr-amd)2's C bonded to 2 N and C", "eV": {"r²SCAN": 1.44, "HSE06": 1.5, "PBEsol": 1.36}, "initial-state_part_in_r²SCAN_eV": 1.96, "final-state_part_in_r²SCAN_eV": -0.52}], "in_r²SCAN": {"bader_charge_without_and_with_the_hole_e": [1.22, -0.17], "species'_gain_of_bader_electrons_with_the_hole": 0.09, "range_of_the_like_atoms'_initial-state_shifts_from_this_one_eV": [0.0, 0.25], "correction_for_the_hole's_images_already_included_eV": 2.29}}, {"line": "C 1s", "atom": "C6", "which_is": "C in C16H36MgN4, bonded to 3 H and C", "atoms_like_it_with_itself": 8, "bond_lengths_ang": {"H": [1.09, 1.09, 1.09], "C": [1.52]}, "height_over_the_clean_face's_outermost_heavy_atom_ang": 1.4, "binding_energy_eV": {"r²SCAN": 290.53, "HSE06": 290.56, "PBEsol": 290.49}, "shifts": [{"from": "free Mg(iPr-amd)2's C bonded to 3 H and C (the mean of 8 such atoms, at 289.99 eV in r²SCAN, which lie from 289.96 to 290.02)", "eV": {"r²SCAN": 0.54, "HSE06": 0.56, "PBEsol": 0.47}, "initial-state_part_in_r²SCAN_eV": 1.27, "final-state_part_in_r²SCAN_eV": -0.73}], "in_r²SCAN": {"bader_charge_without_and_with_the_hole_e": [0.06, -1.11], "species'_gain_of_bader_electrons_with_the_hole": 0.06, "range_of_the_like_atoms'_initial-state_shifts_from_this_one_eV": [-0.13, 0.48], "correction_for_the_hole's_images_already_included_eV": 2.23}}, {"line": "C 1s", "atom": "C7", "which_is": "C in C16H36MgN4, bonded to 3 H and C", "atoms_like_it_with_itself": 2, "bond_lengths_ang": {"H": [1.08, 1.09, 1.09], "C": [1.5]}, "height_over_the_clean_face's_outermost_heavy_atom_ang": 3.4, "binding_energy_eV": {"r²SCAN": 291.56, "HSE06": 291.64, "PBEsol": 291.5}, "shifts": [{"from": "free Mg(iPr-amd)2's C bonded to 3 H and C (the mean of 2 such atoms, at 290.45 eV in r²SCAN)", "eV": {"r²SCAN": 1.11, "HSE06": 1.14, "PBEsol": 1.04}, "initial-state_part_in_r²SCAN_eV": 1.56, "final-state_part_in_r²SCAN_eV": -0.45}], "in_r²SCAN": {"bader_charge_without_and_with_the_hole_e": [-0.02, -1.15], "species'_gain_of_bader_electrons_with_the_hole": 0.06, "range_of_the_like_atoms'_initial-state_shifts_from_this_one_eV": [0.0, 0.21], "correction_for_the_hole's_images_already_included_eV": 2.33}}, {"line": "O 1s", "atom": "O8", "which_is": "surface O bonded to Si, and to Mg of the species", "atoms_like_it_with_itself": 2, "bond_lengths_ang": {"Si": [1.58], "species Mg": [1.91]}, "hydrogen_bonds": ["accepted from N, 1.63 Å from the H"], "height_over_the_clean_face's_outermost_heavy_atom_ang": 0.0, "binding_energy_eV": {"r²SCAN": 536.08, "HSE06": 536.03, "PBEsol": 536.17}, "shifts": [{"from": "the substrate's own line", "eV": {"r²SCAN": -1.89, "HSE06": -1.92, "PBEsol": -1.77}, "initial-state_part_in_r²SCAN_eV": -1.44, "final-state_part_in_r²SCAN_eV": -0.45}], "in_r²SCAN": {"bader_charge_without_and_with_the_hole_e": [-1.58, -0.88], "range_of_the_like_atoms'_initial-state_shifts_from_this_one_eV": [0.0, 0.06], "correction_for_the_hole's_images_already_included_eV": 2.14}}], "agreement_of_the_functionals": {"shifts_whose_sign_they_agree_on": 8, "shifts_whose_sign_they_disagree_on": 0, "their_mean_span": "0.12 eV, or 9% of the shifts' mean size"}, "clean_face's_top_atoms'_binding_energies_in_r²SCAN_eV": ["O bonded to H and Si, 0.3 Å deep: 538.52", "O bonded to 2 Si, 1.3 Å deep: 538.13", "O bonded to 2 Si, 1.9 Å deep: 538.04", "O bonded to 2 Si, 2.9 Å deep: 537.98"], "structure": {"about": "In Å, with z along the outward normal. The atoms with lines are numbered, and the rest of the species and the slab's nearest atoms follow.", "cell_ang": [[12.857, 0.0, 0.0], [-2.052, 12.692, 0.0], [0.0, 0.0, 23.0]], "atoms": ["Mg1 0.00 0.00 0.00", "N2 0.87 -1.55 1.22", "C3 0.17 2.63 1.77", "N4 2.95 -0.59 1.12", "C5 2.15 -1.55 1.58", "C6 -4.78 -0.52 0.46", "C7 2.75 -2.63 2.43", "O8 1.62 0.30 -0.97", "H -2.50 0.23 0.24", "H 2.56 -0.06 0.32", "C -4.05 -0.63 2.86", "C -4.13 0.24 1.60", "N -2.81 0.65 1.13", "C -1.96 1.53 1.68", "C -2.48 2.41 2.78", "N -0.74 1.62 1.19", "C 1.09 3.19 0.69", "C 0.97 2.00 2.90", "H -3.50 -0.14 3.67", "H -3.56 -1.57 2.63", "H -5.06 -0.85 3.22", "H -4.73 1.13 1.81", "H -5.74 -0.95 0.75", "H -4.94 0.14 -0.39", "H -4.14 -1.35 0.14", "H -1.79 2.46 3.62", "H -2.59 3.43 2.39", "H -3.45 2.09 3.14", "H -0.41 3.47 2.17", "H 1.73 3.96 1.12", "H 1.73 2.41 0.28", "H 0.54 3.64 -0.13", "H 0.33 1.60 3.69", "H 1.57 1.17 2.51", "H 1.65 2.73 3.35", "C 4.53 0.21 2.85", "C 4.35 -0.32 1.43", "C 4.83 0.71 0.41", "C 0.00 -2.60 1.78", "C -0.62 -2.09 3.08", "C -1.07 -2.98 0.76", "H 5.59 0.36 3.06", "H 4.03 1.18 2.95", "H 4.13 -0.46 3.60", "H 4.94 -1.24 1.30", "H 4.81 0.31 -0.61", "H 4.19 1.59 0.44", "H 5.85 1.02 0.63", "H 3.81 -2.45 2.62", "H 2.23 -2.74 3.38", "H 2.68 -3.58 1.90", "H 0.58 -3.50 1.99", "H -1.30 -2.83 3.50", "H -1.19 -1.18 2.88", "H 0.14 -1.85 3.82", "H -1.70 -2.12 0.50", "H -0.61 -3.34 -0.16", "H -1.71 -3.76 1.15", "Si 1.91 1.02 -2.34", "O -1.55 -0.20 -1.13", "H -1.60 2.78 -0.54", "H 1.76 -2.48 -0.92", "O -5.94 -1.18 -2.28", "O 0.62 1.92 -2.74", "O 2.17 -0.07 -3.54", "O 3.19 2.02 -2.24", "O -4.75 1.12 -2.88", "O -8.55 -1.34 -2.69", "O -7.35 -2.80 -0.84", "O -0.57 5.15 -2.25", "O -2.18 3.47 -0.89", "O 2.05 -3.36 -1.17", "O -2.24 -4.40 -2.26", "Si -4.85 -0.46 -3.23", "H -8.10 -3.39 -0.72", "O -1.03 -2.09 -2.89", "Si -1.84 -0.70 -2.61", "O -7.14 2.13 -2.91", "H -4.38 3.14 -0.97", "O -5.31 3.12 -1.23", "O 0.28 -4.30 -3.01", "Si -7.21 -2.17 -2.33"]}, "run_times": ["the ground state of a slab in VASP, in PBEsol and then r²SCAN and then HSE06, with its answer to a field (167 atoms): 1,710 s on 16 vCPUs (AMD EPYC).", "a core hole of a slab in VASP, in PBEsol and then r²SCAN and then HSE06, 8 runs (167 atoms): 938 to 1,492 s each on 16 vCPUs (AMD EPYC, Intel Xeon)."]}